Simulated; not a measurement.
{"formula": "AgIn5Te8", "space_group": "P-42m", "property": "infrared spectrum", "method": {"name": "r²SCAN+rVV10, from the harmonic vibrations at Γ and the Born charges, with the response to a field in r²SCAN", "program": "dft", "known_error": "In our tests of r²SCAN on 200 measured infrared and Raman lines of 41 crystals, half of the frequencies were within 1.6% and nine in ten within 7%, soft ones worst, but no intensity was compared with a measurement."}, "notes": ["By symmetry, the optical modes are 5A1 + 3B1, seen in Raman spectra alone; 6B2 + 11E, seen in both Raman and infrared spectra; and 3A2, seen in neither.", "Only a few kinds of bond are examined in naming a mode's motion, so it may also stretch others.", "The lines are at their harmonic, transverse frequencies. Stability away from Γ wasn't calculated. Intensities are areas, averaged over directions and for a mole of the formula as it's written. A relative one has the largest as 100, and is null where symmetry forbids the line. Brackets give the direction of the field that is absorbed. Only the main shares of the kinetic energy are given.", "The values leave out spin–orbit coupling.", "The remaining notes are on the crystal's structure and ground state.", "r²SCAN+rVV10 puts Cu's and Ag's filled d levels too high, so such a compound's gap is typically 0.6 to 1.1 eV too narrow, and can close.", "With spin–orbit coupling a gap in r²SCAN+rVV10 is usually too narrow, so it needn't be nearer the real one than the gap without."], "values": {"infrared_active_lines": 17, "strongest_line_cm-1": 171, "its_intensity_km_per_mol": 469, "total_intensity_km_per_mol": 1780, "highest_polar_longitudinal_frequency_cm-1": 191, "lines": [{"frequency_cm-1": 29, "symmetry": "E (⊥ c)", "relative_intensity": 1, "raman_active": true, "kinetic_energy": "Te 55%, Ag 33%"}, {"frequency_cm-1": 35, "symmetry": "E (⊥ c)", "relative_intensity": 0, "raman_active": true, "kinetic_energy": "In 52%, Te 47%"}, {"frequency_cm-1": 41, "symmetry": "A2", "relative_intensity": null, "raman_active": false, "kinetic_energy": "In 51%, Te 49%"}, {"frequency_cm-1": 44, "symmetry": "B2 (∥ c)", "relative_intensity": 1, "raman_active": true, "kinetic_energy": "Ag 58%, Te 39%"}, {"frequency_cm-1": 44, "symmetry": "E (⊥ c)", "relative_intensity": 1, "raman_active": true, "kinetic_energy": "Te 52%, In 48%"}, {"frequency_cm-1": 54, "symmetry": "A1", "relative_intensity": null, "raman_active": true, "kinetic_energy": "Te 67%, In 33%"}, {"frequency_cm-1": 54, "symmetry": "B1", "relative_intensity": null, "raman_active": true, "kinetic_energy": "In 57%, Te 43%"}, {"frequency_cm-1": 60, "symmetry": "E (⊥ c)", "relative_intensity": 2, "raman_active": true, "kinetic_energy": "Te 66%, In 33%"}, {"frequency_cm-1": 64, "symmetry": "E (⊥ c)", "relative_intensity": 0, "raman_active": true, "kinetic_energy": "Te 60%, In 37%"}, {"frequency_cm-1": 71, "symmetry": "B2 (∥ c)", "relative_intensity": 5, "raman_active": true, "kinetic_energy": "Te 56%, In 40%"}, {"frequency_cm-1": 98, "symmetry": "A1", "relative_intensity": null, "raman_active": true, "kinetic_energy": "Te 100%"}, {"frequency_cm-1": 102, "symmetry": "B2 (∥ c)", "relative_intensity": 1, "raman_active": true, "kinetic_energy": "Te 86%"}, {"frequency_cm-1": 116, "symmetry": "A1", "relative_intensity": null, "raman_active": true, "kinetic_energy": "Te 98%"}, {"frequency_cm-1": 122, "symmetry": "B2 (∥ c)", "relative_intensity": 0, "raman_active": true, "kinetic_energy": "Te 75%, Ag 24%", "motion": "stretches Ag–Te"}, {"frequency_cm-1": 122, "symmetry": "E (⊥ c)", "relative_intensity": 33, "raman_active": true, "kinetic_energy": "Ag 53%, Te 39%", "motion": "stretches Ag–Te"}, {"frequency_cm-1": 124, "symmetry": "A2", "relative_intensity": null, "raman_active": false, "kinetic_energy": "Te 96%", "motion": "stretches In–Te"}, {"frequency_cm-1": 131, "symmetry": "A1", "relative_intensity": null, "raman_active": true, "kinetic_energy": "Te 100%"}, {"frequency_cm-1": 133, "symmetry": "B1", "relative_intensity": null, "raman_active": true, "kinetic_energy": "Te 98%"}, {"frequency_cm-1": 137, "symmetry": "E (⊥ c)", "relative_intensity": 71, "raman_active": true, "kinetic_energy": "Te 56%, In 42%", "motion": "stretches In–Te"}, {"frequency_cm-1": 145, "symmetry": "E (⊥ c)", "relative_intensity": 0, "raman_active": true, "kinetic_energy": "In 55%, Te 45%", "motion": "stretches In–Te"}, {"frequency_cm-1": 153, "symmetry": "B2 (∥ c)", "relative_intensity": 37, "raman_active": true, "kinetic_energy": "Te 55%, In 45%", "motion": "stretches In–Te"}, {"frequency_cm-1": 166, "symmetry": "E (⊥ c)", "relative_intensity": 49, "raman_active": true, "kinetic_energy": "In 62%, Te 38%", "motion": "stretches In–Te"}, {"frequency_cm-1": 170, "symmetry": "A2", "relative_intensity": null, "raman_active": false, "kinetic_energy": "Te 54%, In 46%", "motion": "stretches In–Te"}, {"frequency_cm-1": 171, "symmetry": "E (⊥ c)", "relative_intensity": 100, "raman_active": true, "kinetic_energy": "In 59%, Te 41%", "motion": "stretches In–Te"}, {"frequency_cm-1": 175, "symmetry": "E (⊥ c)", "relative_intensity": 9, "raman_active": true, "kinetic_energy": "In 59%, Te 41%", "motion": "stretches In–Te"}, {"frequency_cm-1": 175, "symmetry": "B1", "relative_intensity": null, "raman_active": true, "kinetic_energy": "Te 59%, In 41%", "motion": "stretches In–Te"}, {"frequency_cm-1": 180, "symmetry": "B2 (∥ c)", "relative_intensity": 69, "raman_active": true, "kinetic_energy": "In 71%, Te 29%", "motion": "stretches In–Te"}, {"frequency_cm-1": 191, "symmetry": "A1", "relative_intensity": null, "raman_active": true, "kinetic_energy": "In 65%, Te 35%", "motion": "stretches In–Te"}]}, "structure": {"cell": {"a": 6.23, "c": 12.595}, "sites": [["Ag", "1a", 0, 0, 0], ["In", "1b", 0.5, 0.5, 0.5], ["In", "4m", 0, 0.5, 0.244], ["Te", "4n", 0.2232, 0.2232, 0.3877], ["Te", "4n", 0.2727, 0.2727, 0.8883]], "relaxed_in": "r²SCAN+rVV10", "starting_structure": "a calculated one from the Materials Project"}, "ground_state": {"method": "r²SCAN+rVV10", "program": "dft", "energy_above_hull_meV_per_atom": 0, "magnetic_order": "none"}, "notes_on_the_results": {"notes": ["The Born charges, as means over directions and each element's atoms, are 1.02 for Ag, 2.78 for In and −1.87 for Te. A line's dipole needn't follow from the mean Born charges, since their principal values run from −2.64 to −0.80 for Te."]}, "run_times": {"this_property": ["r²SCAN+rVV10 finite-difference Γ-point phonons with their ground state (14 atoms, 72 k-points): 3.0 min on 16 vCPUs (AMD EPYC).", "r²SCAN DFPT permittivity and Born charges with their ground state (14 atoms, 72 k-points, further k-points of its own for the field's response): 8 s on one H100 GPU.", "Together these used 47 vCPU-minutes and 8 s of an H100."]}}